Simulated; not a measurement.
{"film": "amorphous In–Ga–Zn oxide (In:Ga:Zn = 1:3:2)", "defect": "one added H", "series": "Added H atoms in amorphous In–Ga–Zn oxide (In:Ga:Zn = 1:3:2), from site to site", "method": "Plane-wave PAW DFT in our DFT code, at the one k-point (¼, ¼, ¼) and at the film's own fixed lattice. r²SCAN found the structures, with the middle of a smooth cutoff at 330 eV in the searches and then at 540 eV. HSE06, DD-PBE0 and HISS are single points at those structures, at 510 eV. DD-PBE0 has 1/ε∞ = 0.294 of exact exchange, by the film's calculated ε∞, and HISS is a double range-separated hybrid. An even number of electrons was relaxed without spin, and then tested for a lower magnetic state in r²SCAN, but in the hybrids only at saddles with a narrow gap. \"HSE06, relaxed\" is no single point, but has each structure converged again in HSE06. At each charge DFT relaxed starting structures about the site, and for a full shell that stayed there a learned potential proposed more. The lowest form at the site was taken, which needn't be the lowest in the cell. Where hops were searched, it then settled, step by step, into any lower minimum that it reaches with its electrons kept, either over less than 0.2 eV or, if that minimum is no hop away, by a way no higher than its lowest hop. Values are for the settled form unless they say otherwise. H was searched throughout one sphere, of radius 3.5 Å about an O, so its forms lie at different places. At +1 it's a hydroxyl. At −1 it was searched as H⁻ on metal, and separately as a hydroxyl beside two electrons that metals trap within 4.2 Å of the H, and a level takes the lower of those in each method unless it says otherwise. That second search mostly began by drawing two metals together as the O between them made way. It had no learned potential, hops or settling, so how fast its form arises is unknown, and charge 0 wasn't started from it. A formation energy has the Fermi level at the conduction edge, counts O from ½O₂ and H from ½H₂ at rest, and has Kumagai and Oba's correction for a charge's images. A level (q/q′) is the Fermi level at which those charges tie. Levels are counted from the same method's conduction edge in the perfect cell, with its atoms at rest, so a negative one is in the gap and a positive one in the band. That edge is at Γ, from a 2×2×2 mesh. Electrons that spread over more than a quarter of the atoms are the band's, and give no value. Atoms' shares and charges, lengths and harmonic wavenumbers are r²SCAN's. A free energy adds the ideal gas and three modes for each atom that comes or goes, and no other change in the film's vibrations or edges. To see whether the glass itself had relaxed, each full shell's form was undone, with any missing O put back in the best of up to 25 holes. A form one hop away wasn't, and may include such a gain. It's the end of one of the lowest few hops, and others may end lower. In, Ga and Zn count as bonded to O within 2.65, 2.35 and 2.5 Å, and to H within 2.45, 2.2 and 2.25. A bond to O is broken or made if it passes that by 0.15 Å on both sides. Coordinates are in Å from the O, the vacant site, the H or the middle of two H.", "film's_making": "The film is modelled by 8 cubic, periodic and stoichiometric cells of 168 atoms, with no surface and no hydrogen of their own. A learned potential cooled each from a melt, at 10 K/ps from 1,900 to 700 K, at no pressure. r²SCAN relaxed the cells to zero pressure, though a cube keeps a shear stress of about 1 GPa, and aged them: it put a vacancy (neutral, and +2) or a proton at each O, or a hydride beside each metal atom, relaxed, undid that and relaxed again, and kept any form that was over 0.04 eV lower with no O–O or metal–metal bond. A wider search can still find lower ones. A sputtered or ALD film isn't made so, and its structure may differ.", "known_errors": "At 34 sites r²SCAN's search was repeated with twice the effort and another seed. Of their 60 forms, 49 kept their energy within 0.05 eV. Seven came out lower, by up to 0.4 eV (about 30% of r²SCAN's gap), and four higher, by up to 0.75. Forms in five compositions were relaxed again in cells eight times as large, in r²SCAN at the lower cutoff and with no new search. Some bare vacancies then gave their electrons to the band, and fell by 0.4 to 1.5 eV (30% of r²SCAN's gap or more), so the small cell can hold forms that a film wouldn't. They were all three neutral ones whose filled level lay within 0.3 eV of the conduction edge, three of 13 from there to 0.7, and seven of nine at +1 within 0.6, but none of 13 deeper forms. With electrons kept at the defect, 39 levels moved by 0.05 eV (root mean square; 4% of that gap), and 81 formation energies by 0.06, but 20 others, in which more than five atoms move over 0.5 Å, by 0.18 (15%). At the same structures, 16 r²SCAN levels differed in VASP by 0.04 eV, and 40 formation energies by 0.07 (root mean squares; 3 and 5% of the gap). From each method's conduction edge, 29 levels lay on average 0.57 eV higher in r²SCAN than in the RPA with G₀W₀'s edge, and 0.40 higher in HSE06 (19 and 14% of G₀W₀'s gap). DD-PBE0's and HISS's differed from the RPA's by 2 and 5% of it (root mean squares), though their gaps are 17% wider. Those tests were made before the hydroxyl was searched at −1. With about twice the starts its energy stayed within 0.05 eV at 17 of 24 sites, fell at six, by up to 0.3 eV (about 25% of r²SCAN's gap), and rose at one, by 0.4. A site then also starts from the whole cell's other minima, which lowered about one in eight, by a median of 0.3 eV and up to 1.2. Others may be missed by as much. In cells eight times as large, 20 forms with two electrons trapped beside one H were relaxed again too. Five of the nine whose filled level lay over r²SCAN's conduction edge or within 0.3 eV of it gave them to the band, but none of 11 deeper ones. With their electrons kept, their levels moved by 0.05 eV (root mean square; 3% of r²SCAN's gap). With the hydroxyl, 13 r²SCAN levels differed in VASP by 0.02 eV (2% of the gap), and 11 lay on average 0.57 eV over the RPA's, HSE06's 0.36 over, DD-PBE0's 0.04 under and HISS's 0.06 over (19, 12, 1 and 2% of G₀W₀'s gap). The correction for images puts its whole charge at the H, which by a model of two point charges lowers its level by about 0.02 eV.", "lab_check": "We found no measured thermodynamic level or formation energy of this defect in an amorphous film, so those and their trends with composition are unchecked. r²SCAN and HSE06 make H a shallow donor in crystalline ZnO, In₂O₃ and β-Ga₂O₃, as H or muonium is observed to be, while DD-PBE0 and HISS put its (+1/−1) level 0.3 eV under β-Ga₂O₃'s conduction edge. In dense amorphous InGaZnO₄ each method makes the lowest H⁺ stabler than the lowest H⁻ up to the conduction edge, in all eight cells, and in HSE06 no neutral atom was stable at any of 58 sites, as measured carriers and muons imply. A hydroxyl beside two trapped electrons, which was searched after that check, is stabler than the cell's lowest H⁺ at the edge in one of them in DD-PBE0 and HISS, and in none in r²SCAN or HSE06. With no bar set, H⁻'s filled level there (at the 50 or so sites where it stood out from the valence band) was on average 27% shallower in HSE06 than a measured state that grows with H but may be OH's, and 3 to 6% deeper in HISS and DD-PBE0. Five of hydrogen's harmonic wavenumbers in crystalline ZnO and In₂O₃ were 5.3% from measured ones in r²SCAN (root mean square, with the stretches' anharmonicity taken out), which just misses our bar of 5%. HSE06's gap of amorphous InGaZnO₄ is 21% under measured ones, and DD-PBE0's and HISS's are 8 to 9% over.", "cell": {"atoms": "In12 Ga36 Zn24 O96", "side_Å": 12.77, "film's_density_g/cm³": 5.48}, "site": "cell 6, site 142, an O that was chosen at random, apart from its cell's others", "cell's_gap_eV": {"r²SCAN": 1.71, "HSE06": 2.84, "DD-PBE0": 3.98, "HISS": 3.83, "HSE06, relaxed": 2.96}, "calculated_static_permittivity_in_the_correction": 11.3, "charges": [{"charge": "+1", "starting_structures": "58, of which 21 went to another place or bonding", "hydrogen_is": "a hydroxyl", "hydrogen": [{"nearest_O_Å": 1.002, "next_O_Å": 1.68, "between_those_O_Å": 2.67, "nearest_O's_metals": "Ga at 1.88 Å (5 O), Zn at 1.96 Å (4 O)", "Bader_charge_e": 0.62}], "from_the_chosen_site_Å": 2.64, "film's_change": {"furthest_move": "Ga by 1.04 Å", "move_over_0.5_Å": "1 Ga and 1 O", "bonds_broken": "1 In–O, 1 Ga–O and 1 Zn–O", "bonds_made": "1 Ga–O and 1 Zn–O"}, "atoms_within_3.5_Å_xyz": "H 0.00 0.00 0.00; O 0.96 -0.27 -0.11; O -1.64 0.26 0.23; Zn 0.57 -1.70 -1.39; Ga 1.57 -0.22 1.67; O 0.00 -0.31 2.62; Zn -1.73 2.14 -0.39; O 1.26 1.86 1.65; O -0.03 2.56 -1.23; Ga -1.93 -0.20 2.12; O -1.19 -1.47 -2.18; Ga 1.37 2.64 -0.02; Ga -2.97 -0.53 -0.86; Zn -0.45 2.28 2.59", "H's_wavenumbers_cm⁻¹": [3003, 1276, 931], "formation_energy_eV": {"r²SCAN": -0.26, "HSE06": -0.07, "DD-PBE0": 0.39, "HISS": 0.33, "HSE06, relaxed": -0.02}, "of_which_the_images'_correction_in_r²SCAN_eV": 0.12, "to_add_for_a_free_energy_eV": {"for its H, against 0.05 bar of H₂": {"100 °C": 0.44}}}, {"charge": "0", "searched_without": "any start from the hydroxyl beside trapped electrons, which with one electron may be a form too, and the lowest", "starting_structures": "2, of which 1 gave electrons to the conduction band", "hydrogen_is": "H on metal", "hydrogen": [{"nearest_O_Å": 2.305, "its_metals": "Zn at 1.75 Å (4 O)", "Bader_charge_e": -0.08}], "from_the_chosen_site_Å": 2.48, "film's_change": {"furthest_move": "Zn by 0.16 Å"}, "formation_energy_eV": {"r²SCAN": 1.99, "HSE06": 2.26, "DD-PBE0": 2.28, "HISS": 2.31}}, {"charge": "−1", "searched_as": "H⁻ on metal", "starting_structures": "45, of which 7 went to another place or bonding and 4 gave electrons to the conduction band", "hydrogen_is": "H on metal", "hydrogen": [{"nearest_O_Å": 2.402, "its_metals": "Zn at 1.68 Å (3 O), Zn at 1.72 Å (4 O)", "Bader_charge_e": -0.45}], "from_the_chosen_site_Å": 2.23, "film's_change": {"furthest_move": "Zn by 0.90 Å", "move_over_0.5_Å": "1 Zn", "bonds_broken": "1 Zn–O"}, "atoms_within_3.5_Å_xyz": "H 0.00 0.00 0.00; Zn 0.70 1.51 -0.25; Zn 0.16 -1.07 1.34; O 2.05 -1.13 0.55; O -1.12 2.32 -0.20; Ga 2.14 -0.79 -1.24; O -1.75 -0.72 1.86; O 1.65 0.90 -1.88; O -2.69 -0.47 -1.12; Ga -2.61 1.26 -0.63; O 0.57 0.26 3.02; O 1.43 2.65 1.17; O -1.15 -2.99 -0.58; O 1.32 -2.13 -2.14", "H's_wavenumbers_cm⁻¹": [1564, 951, 727], "highest_filled_Kohn–Sham_level_with_over_8%_on_H,_where_near_or_over_the_valence_edge_eV": {"r²SCAN": -1.05, "HSE06": -2.07, "DD-PBE0": -3.16, "HISS": -2.86, "HSE06, relaxed": -2.14}, "formation_energy_eV": {"r²SCAN": 1.14, "HSE06": 0.98, "DD-PBE0": 0.5, "HISS": 0.6, "HSE06, relaxed": 0.95}, "of_which_the_images'_correction_in_r²SCAN_eV": 0.11, "to_add_for_a_free_energy_eV": {"for its H, against 0.05 bar of H₂": {"100 °C": 0.32, "250 °C": 0.44}}}, {"charge": "−1", "searched_as": "a hydroxyl beside two trapped electrons", "starting_structures": "88, of which 17 gave electrons to the conduction band, 13 went to another place or bonding and 2 trapped their charge elsewhere in the film", "hydrogen_is": "a hydroxyl", "hydrogen": [{"nearest_O_Å": 0.997, "next_O_Å": 1.61, "between_those_O_Å": 2.6, "nearest_O's_metals": "Ga at 2.02 Å (3 O), Zn at 2.03 Å (5 O), Ga at 2.12 Å (5 O)", "Bader_charge_e": 0.63}], "trapped_electrons": {"of_the_highest_filled_level": "Ga with 3 O has 22% (and gains 0.81 e), Zn with 3 O has 16% (and gains 0.31 e)", "closest_of_those_metals": "Ga–Zn at 2.43 Å, against 3.00 in the perfect film"}, "from_the_chosen_site_Å": 3.16, "film's_change": {"furthest_move": "O by 1.95 Å", "move_over_0.5_Å": "1 O and 1 Ga", "bonds_broken": "2 Ga–O and 1 Zn–O", "bonds_made": "2 Ga–O and 1 Zn–O"}, "atoms_within_3.5_Å_xyz": "H 0.00 0.00 0.00; O 0.86 -0.44 0.23; O -1.51 0.40 -0.38; Ga 0.83 -2.22 -0.75; Zn 1.22 -0.26 2.22; Zn -2.23 -0.60 1.12; Ga -1.52 2.21 -0.04; O -0.66 0.25 2.60; Ga 2.84 -0.05 -0.43; In -1.31 0.14 -2.55; O -0.71 2.22 -2.16; Zn -1.56 -2.64 -0.99; O 0.01 3.19 0.46; O 2.54 1.67 -1.13; O 2.48 -1.62 -1.37; O 3.05 0.02 1.42; O -1.65 -2.39 1.78", "H's_wavenumbers_cm⁻¹": [3036, 1083, 1020], "trapped_electrons'_Kohn–Sham_level_eV": {"r²SCAN": -0.3, "HSE06": -0.97, "DD-PBE0": -1.96, "HISS": -1.55, "HSE06, relaxed": -1.06}, "formation_energy_eV": {"r²SCAN": 0.89, "HSE06": 0.74, "DD-PBE0": 0.34, "HISS": 0.66, "HSE06, relaxed": 0.71}, "of_which_the_images'_correction_in_r²SCAN_eV": 0.11, "to_add_for_a_free_energy_eV": {"for its H, against 0.05 bar of H₂": {"100 °C": 0.44}}, "relaxed_at_+1,_in_r²SCAN_at_the_lower_cutoff": {"over_the_form_given_at_+1_eV": 0.15, "film's_furthest_atom_from_its_first_place_Å": 1.59}}], "level_(+1/−1)_from_the_conduction_edge_eV": {"r²SCAN": 0.58, "HSE06": 0.4, "DD-PBE0": -0.03, "HISS": 0.13, "HSE06, relaxed": 0.36}, "that_level_with_each_form_at_−1_eV": {"searched as H⁻ on metal": {"r²SCAN": 0.7, "HSE06": 0.53, "DD-PBE0": 0.05, "HISS": 0.13, "HSE06, relaxed": 0.49}, "searched as a hydroxyl beside two trapped electrons": {"r²SCAN": 0.58, "HSE06": 0.4, "DD-PBE0": -0.03, "HISS": 0.17, "HSE06, relaxed": 0.36}}, "stable_charge_at_the_conduction_edge,_before_any_hop": {"r²SCAN": "+1", "HSE06": "+1", "DD-PBE0": "−1", "HISS": "+1", "HSE06, relaxed": "+1"}, "those_methods_agree_on_it": false, "notes": ["At charge +1, the film doesn't go back once the defect is undone, but in r²SCAN stays 0.23 eV over where it began.", "At charge 0, in relaxed HSE06, the electrons lie in the conduction band, so there is no value.", "At charge 0, the program warns of gap_may_close in relaxed HSE06.", "At charge 0, relaxing in HSE06 led to another structure, with a move of 1.5 Å, so that has no value.", "In the second form at −1, the film doesn't go back once the defect is undone, but in r²SCAN stays 0.91 eV over where it began."], "note_on_the_runs": "A run of rough relaxations has up to four, with the time of all and the steps of the longest.", "run_times": ["rough r²SCAN relaxations of a search, in our DFT code, 32 runs (168 to 169 atoms): 54 to 644 s each on 8 vCPUs (AMD EPYC).", "relaxations with a learned potential, and not DFT, 2 runs (169 atoms): 3 to 4 s each on one shared H100.", "r²SCAN relaxation and single point, in our DFT code, 7 runs (168 to 169 atoms): 162 to 332 s each on 8 vCPUs (AMD EPYC, Intel Xeon).", "single points in HSE06, DD-PBE0, HISS, with the search for lower states, in our DFT code, 4 runs (168 to 169 atoms): 40 to 80 s each on one H200.", "HSE06 relaxation and single point, in our DFT code, 4 runs (168 to 169 atoms): 20 to 52 s each on one H200.", "r²SCAN force constants by finite differences, in our DFT code, 3 runs (169 atoms): 185 to 861 s each on 8 vCPUs (AMD EPYC, Intel Xeon).", "the molecule H₂ in each method, in our DFT code (2 atoms): 68 s on one H200.", "rough r²SCAN relaxations of a search, in our DFT code, 25 runs (168 to 169 atoms): 159 to 2,671 s each on 4 vCPUs (AMD EPYC, Intel Xeon).", "single points in HSE06, DD-PBE0, HISS, with the search for lower states, in our DFT code (169 atoms): 47 s on one H100.", "HSE06 relaxation and single point, in our DFT code (169 atoms): 24 s on one H100.", "single points in r²SCAN, HSE06, DD-PBE0, HISS, with the search for lower states, in our DFT code (168 atoms): 119 s on one H200.", "single points in HSE06, with the search for lower states, in our DFT code (168 atoms): 43 s on one H200."]}